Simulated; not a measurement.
{"fragment": "NiCp(NO)", "formula": "NiC5H5NO", "abbreviations": {"Cp": "cyclopentadienyl, C5H5"}, "face": "NiSi(111)", "about": "Part of a network of reactions for the thermal atomic layer deposition of NiSi on itself. The slab was cut from the crystal at rev-vdW-DF2's lattice (a = 5.156, b = 3.364, c = 5.600 Å), and is 8.2 Å thick, with its lowest 57% of atoms held and Ni and Si outermost. In rev-vdW-DF2 it had the lowest surface energy, by only 1 to 3%, of 39 endings of 9 low-index faces that aren't polar, each in its smallest cell, at chemical potentials midway between those of the film's equilibria with its two neighbouring solids. In rev-vdW-DF2's tests of this slab with Cl, CO and an adatom, a finer k-mesh than the energies' moved an energy of adsorption by up to 0.01 eV (0.8%), a wider cell (where the site was the same) by 0.009 eV (0.7%), and more held layers by 0.03 eV (2.3%), where the percentages are of those energies' mean size.", "method": "Plane-wave PAW DFT. rev-vdW-DF2 made the structures and vibrations, from starts that learned potentials proposed, and r²SCAN+rVV10, optB88-vdW and RPBE are single points on those structures. optB88-vdW is close kin to rev-vdW-DF2, so their agreement shows little, and RPBE has no dispersion, so it binds large fragments too weakly. A star marks what is adsorbed. Each fragment is alone in its cell on a clean face, where a film that grows is crowded and rough. Energies are electronic, with no zero-point energy unless they say so. The slab is Ni42Si48, with its lowest 51 atoms held, in a cell of 1.16 nm² by 25 Å, with a dipole correction. Its k-mesh is 2×2 shifted for structures and 3×3 shifted for energies, which are extrapolated from a Gaussian smearing of 0.2 eV. Each energy had a search for lower electronic states. rev-vdW-DF2's also tested for a magnet, and the other methods have spin only where it found one. Free molecules and solids were relaxed in rev-vdW-DF2 too, in cells and meshes of their own, and each method has one cutoff for them and the slab. Atoms count as bonded within 1.22 times the sum of their covalent radii plus 0.1 Å, and hollows of different stacking aren't told apart. Wavenumbers are with the slab held still, so by the reduced mass the stretch of a bond to one of its atoms is too low, by up to about half where that atom is much the lighter.", "search": "The learned potential PET-MAD relaxed 112 starts, which were made by bringing the free molecule down onto the face, and as that could put its centre on the slab, 72 more that were docked. It then tried 96 changes to the lowest. Another learned potential relaxed 144 more starts. DFT relaxed 5 of the proposed structures.", "known_errors": ["Against 9 binding energies of H, O and small molecules on Ru, Rh and Ir, derived from measurements, the mean absolute error was 0.33 eV (29% of the mean size) in rev-vdW-DF2, 0.49 (43%) in r²SCAN+rVV10, 0.33 (29%) in optB88-vdW and 0.29 (25%) in RPBE. In rev-vdW-DF2, all of them were too strong. RPBE's error is mostly that of NH₃ and two alkanes, which it binds too weakly or not at all. In rev-vdW-DF2, 7 differences between them of over 0.2 eV (0.61 on average) were 25% off, and 100% had the right sign. So rev-vdW-DF2 missed our pass mark (0.2 eV and 25%, with differences under 50% off and 85% right in sign). Trends between faces are barely tested. No measured case had a halogen, a precursor or a large ligand, or was on Mo or a compound.", "In all 26 whole reactions that were checked against tabulated enthalpies (of metal halides, carbonyls and RuO₄), all four methods put the way from the gaseous precursor to the film too far uphill, by a mean 1.6 to 1.9 eV a molecule (47% to 57% of the mean size). Their spread doesn't show this error, and how it's shared among the steps is unknown.", "A random 75 early fragments were searched again, about three times as hard and from another seed. In rev-vdW-DF2 that found a state over 0.1 eV lower (3% of a mean formation energy) in 6 of them, by at most 0.8 eV. The larger ones among them had had about 50 to 65 starts on PET-MAD, where later ones have 112."], "adsorption_energy_eV": {"reaction": "NiCp(NO)(g) → NiCp(NO)*", "rev-vdW-DF2": -2.77, "r²SCAN+rVV10": -3.27, "optB88-vdW": -2.86, "RPBE": -1.33, "range": "1.94 eV, 76% of their mean size (0.50 eV without RPBE)", "signs": "agree"}, "formation_energy_eV": {"reaction": "Ni(solid) + 5 CH4(g) + NH3(g) + H2O(g) → NiCp(NO)* + 10 H2(g)", "rev-vdW-DF2": 6.42, "r²SCAN+rVV10": 7.12, "optB88-vdW": 6.27, "RPBE": 8.27, "range": "2.00 eV, 28% of their mean size (0.85 eV without RPBE)", "signs": "agree"}, "desorption": {"about": "Whole, by detailed balance with an ideal gas, assuming that every collision sticks with no barrier, on 15 sites a nm². It may react sooner. The adsorbate's atoms vibrate harmonically on a rigid slab, with imaginary modes and those under 50 cm⁻¹ raised to that, which understates the entropy of what is loosely bound.", "°C": [200, 300, 400], "rev-vdW-DF2_zero_point_change_on_adsorbing_eV": -0.02, "free_energy_of_adsorption_at_10_Pa_eV": {"rev-vdW-DF2": [-1.43, -1.16, -0.88], "r²SCAN+rVV10": [-1.93, -1.66, -1.38], "optB88-vdW": [-1.52, -1.25, -0.98], "RPBE": [0.01, 0.29, 0.56]}, "log10_rate_constant_per_s": {"rev-vdW-DF2": [-11.4, -6.4, -2.9], "r²SCAN+rVV10": [-16.7, -10.8, -6.6], "optB88-vdW": [-12.4, -7.2, -3.6], "RPBE": [3.9, 6.3, 7.9], "range": [20.6, 17.1, 14.5], "range_without_RPBE": [5.3, 4.4, 3.7]}}, "in_rev-vdW-DF2": {"bonded": "Ni to 1 Ni and 2 Si; N to 2 Si; O to 1 Si", "bonds_to_the_slab_Å": {"Ni1–Si(s)": [2.31, 2.61], "Ni1–Ni(s)": [2.65], "N12–Si(s)": [1.8, 1.84], "O13–Si(s)": [1.79]}, "own_bonds_Å": {"Ni1–C2": 2.15, "Ni1–C4": 2.15, "C2–C4": 1.43, "Ni1–C6": 2.12, "C4–C6": 1.43, "Ni1–C8": 2.05, "C6–C8": 1.43, "Ni1–C10": 2.07, "C2–C10": 1.42, "C8–C10": 1.45, "Ni1–N12": 2.02, "N12–O13": 1.47}, "bader_charge_e": -1.98, "bader_charges_e": {"Ni1": 0.34, "C2": -0.09, "C4": -0.08, "C6": -0.09, "C8": -0.11, "C10": -0.1, "N12": -1.27, "O13": -0.92}, "work_function_eV": {"clean": 4.92, "with_it": 4.32}, "d_band_centre_of_the_bonded_atoms_when_clean_eV": -2.02, "largest_move_of_a_slab_atom_Å": 0.44, "wavenumbers_cm-1": "38 40 68 123 130 153 210 284 299 355 380 436 556 571 583 633 735 776 780 808 812 834 882 889 979 1001 1038 1041 1103 1245 1320 1323 1396 1417 3131 3135 3145 3152 3159", "poses_and_their_eV_above_it_on_the_structures_mesh": [["Ni to 1 Ni and 2 Si; N to 2 Si; O to 1 Si", 0.0], ["Ni to 2 Si; N to 1 Ni and 1 Si; O to 1 Si", 0.22], ["Ni to 3 Si; N to 1 Ni and 2 Si; O to 1 Si", 0.25]], "structure_Å": "Ni1 0.00 0.00 1.66; C2 0.55 -1.22 3.35; H3 0.67 -2.30 3.34; C4 -0.65 -0.50 3.65; H5 -1.61 -0.96 3.87; C6 -0.40 0.90 3.54; H7 -1.12 1.69 3.72; C8 0.96 1.06 3.13; H9 1.48 2.00 2.99; C10 1.55 -0.26 3.01; H11 2.58 -0.47 2.74; N12 -1.63 -0.67 0.66; O13 -2.64 -1.59 1.20; Si(s) -0.45 -1.50 -0.42; Ni(s) 1.67 -0.81 -0.23; Si(s) 0.86 1.39 0.03; Si(s) -2.24 0.73 -0.36; Si(s) -3.38 -2.42 -0.21"}, "run_times": ["a search for a fragment's poses with the learned potential PET-MAD (103 atoms): 1,452 s on 16 vCPUs (AMD EPYC).", "relaxations with a learned potential, and not DFT (103 atoms): 43 s on one shared H100.", "rev-vdW-DF2 relaxation of a slab, 6 runs (90 to 103 atoms): 40 to 514 s each on 16 vCPUs (AMD EPYC).", "rev-vdW-DF2 single point on a slab, with a search for lower electronic states, 3 runs (90 to 103 atoms): 27 to 332 s each on 16 vCPUs (AMD EPYC).", "r²SCAN+rVV10 single point on a slab, with a search for lower electronic states, 2 runs (90 to 103 atoms): 126 to 203 s each on 16 vCPUs (AMD EPYC).", "optB88-vdW single point on a slab, with a search for lower electronic states, 2 runs (90 to 103 atoms): 44 to 70 s each on 16 vCPUs (AMD EPYC).", "RPBE single point on a slab, with a search for lower electronic states, 2 runs (90 to 103 atoms): 29 to 71 s each on 16 vCPUs (AMD EPYC).", "rev-vdW-DF2 force constants of an adsorbate by finite differences in the DFT code, 3 runs (103 atoms): 537 to 723 s each on 16 vCPUs (AMD EPYC)."]}